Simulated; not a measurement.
{"series": "A molecule breaks one of a surface atom's bonds (the etchant: HF; the surface: β-Si₃N₄(10-10) with 4.5 NH₂ and 4.5 NH per nm²; the site: 1; the bond: to NH₂; the atom's end groups: (NH₂); the atom's bonds to the solid: 3)", "what_changes": "the proton's relay", "about": "These values are gathered from the members' own records, and the series may have further members that aren't given here. A pair of members is compared in the methods that have both. The methods disagree on it if two put it in opposite orders, each by more than any stated margin, and it's otherwise too close to tell if one is within that margin. Signs are counted likewise. A percentage is null where the mean size is within the margin. Agreement between methods doesn't show that they're right.", "quantities": [{"quantity": "the barrier from the lowest earlier minimum on the surface to the saddle, in eV", "methods_and_checks": ["Plane-wave PAW DFT on slabs in VASP 6.6.1, with no zero-point terms. A learned potential proposed the structures, r²SCAN+rVV10 converged them, and any other method is a single point on those. Where 17 saddles from the same search were set against experiments, mostly for small molecules on silicon and metals, r²SCAN+rVV10's energy from the gas was off by 0.38 eV on average (70% of their mean size), and too low in 16. Against seven measured activation energies of eliminations from silanes, halodisilanes and germanes in the gas, r²SCAN+rVV10 with zero-point terms was off by 0.18 eV on average (8%), and missed our mark on the changes between like reactions (0.28 eV off, or about 100% of their mean size). On those molecules ωB97M-V (7%) and CCSD(T) (5%) met our marks. The highest step of one atom's removal didn't predict the measured activation energies of eight whole etches of Si and SiO₂, and missed our mark. Three of those, all by halogens or their atoms, had a stage for which no path to a stable product was found, and the other five were off by 0.8 eV on average (about 80%). These checks, and any counts of repeated searches, are from calculations in our DFT code, another code. The quickest 26 of 28 steps that were searched afresh in both codes had the same sort of outcome, though in one a search found only a part of the path. Their r²SCAN+rVV10 barriers and other energies differed by a mean 0.018 eV (under 2%), and by at most 0.05 eV but for two reaction energies (0.13 and 0.28 eV), whose searches probably found different products. The other 2 weren't compared. RPBE has no dispersion term, so can put a state that dispersion binds, as it does a large adsorbed molecule, far too high. The methods' agreement is therefore also counted without it. A value “on a cluster” is a hybrid's on the slab, corrected to the named method on a cluster that is cut from it, and so isn't independent of that hybrid's."], "members": [{"member": "HF", "note": "Only a part of the step has a saddle. In its adsorbed state a proton is shared or has passed to a base."}, {"member": "H₂O", "note": "In its adsorbed complex a proton is shared or has passed to a base.", "r²SCAN+rVV10": 0.84, "CCSD(T) on a cluster": 0.86, "HSE06-D3(BJ)": 0.95, "rev-vdW-DF2": 0.84, "RPBE": 0.95, "ωB97M-V on a cluster": 0.82}, {"member": "NH₃", "note": "In its adsorbed state a proton is shared or has passed to a base.", "r²SCAN+rVV10": 0.8, "CCSD(T) on a cluster": 0.77, "HSE06-D3(BJ)": 0.9, "rev-vdW-DF2": 0.81, "RPBE": 0.78, "ωB97M-V on a cluster": 0.77}, {"member": "a group of the surface", "note": "Only a part of the step has a saddle."}, {"member": "none", "note": "Only a later part of the step has a saddle."}], "agreement": {"margin": 0.03, "all methods but CCSD(T) on a cluster and RPBE and ωB97M-V on a cluster": {"on_each_member's_sign": {"agree": 2, "disagree": 0}, "on_each_pair's_order": {"agree": 0, "disagree": 0, "too_close_to_tell": 1}}, "all methods": {"on_each_member's_sign": {"agree": 2, "disagree": 0}, "on_each_pair's_order": {"agree": 0, "disagree": 0, "too_close_to_tell": 1}}, "HSE06-D3(BJ) against r²SCAN+rVV10": {"on_each_member's_sign": {"agree": 2, "disagree": 0}, "on_each_pair's_order": {"agree": 1, "disagree": 0}, "mean_difference": 0.105, "mean_absolute_difference_as_percent_of_the_mean_size": 12.8, "mean_absolute_difference_in_changes_between_members_as_percent_of_their_mean_size": 25.0}, "rev-vdW-DF2 against r²SCAN+rVV10": {"on_each_member's_sign": {"agree": 2, "disagree": 0}, "on_each_pair's_order": {"agree": 0, "disagree": 0, "too_close_to_tell": 1}, "mean_difference": 0.005, "mean_absolute_difference_as_percent_of_the_mean_size": 0.6, "mean_absolute_difference_in_changes_between_members_as_percent_of_their_mean_size": 25.0}, "CCSD(T) on a cluster against r²SCAN+rVV10": {"on_each_member's_sign": {"agree": 2, "disagree": 0}, "on_each_pair's_order": {"agree": 1, "disagree": 0}, "mean_difference": -0.005, "mean_absolute_difference_as_percent_of_the_mean_size": 3.0, "mean_absolute_difference_in_changes_between_members_as_percent_of_their_mean_size": 125.0}, "RPBE against r²SCAN+rVV10": {"on_each_member's_sign": {"agree": 2, "disagree": 0}, "on_each_pair's_order": {"agree": 1, "disagree": 0}, "mean_difference": 0.045, "mean_absolute_difference_as_percent_of_the_mean_size": 7.9, "mean_absolute_difference_in_changes_between_members_as_percent_of_their_mean_size": 325.0}, "ωB97M-V on a cluster against r²SCAN+rVV10": {"on_each_member's_sign": {"agree": 2, "disagree": 0}, "on_each_pair's_order": {"agree": 1, "disagree": 0}, "mean_difference": -0.025, "mean_absolute_difference_as_percent_of_the_mean_size": 3.0, "mean_absolute_difference_in_changes_between_members_as_percent_of_their_mean_size": 25.0}}}, {"quantity": "the largest rise on the whole way from the reactants to the products, any desorption included, in eV", "methods_and_checks": ["Plane-wave PAW DFT on slabs in VASP 6.6.1, with no zero-point terms. A learned potential proposed the structures, r²SCAN+rVV10 converged them, and any other method is a single point on those. Where 17 saddles from the same search were set against experiments, mostly for small molecules on silicon and metals, r²SCAN+rVV10's energy from the gas was off by 0.38 eV on average (70% of their mean size), and too low in 16. Against seven measured activation energies of eliminations from silanes, halodisilanes and germanes in the gas, r²SCAN+rVV10 with zero-point terms was off by 0.18 eV on average (8%), and missed our mark on the changes between like reactions (0.28 eV off, or about 100% of their mean size). On those molecules ωB97M-V (7%) and CCSD(T) (5%) met our marks. The highest step of one atom's removal didn't predict the measured activation energies of eight whole etches of Si and SiO₂, and missed our mark. Three of those, all by halogens or their atoms, had a stage for which no path to a stable product was found, and the other five were off by 0.8 eV on average (about 80%). These checks, and any counts of repeated searches, are from calculations in our DFT code, another code. The quickest 26 of 28 steps that were searched afresh in both codes had the same sort of outcome, though in one a search found only a part of the path. Their r²SCAN+rVV10 barriers and other energies differed by a mean 0.018 eV (under 2%), and by at most 0.05 eV but for two reaction energies (0.13 and 0.28 eV), whose searches probably found different products. The other 2 weren't compared. RPBE has no dispersion term, so can put a state that dispersion binds, as it does a large adsorbed molecule, far too high. The methods' agreement is therefore also counted without it. A value “on a cluster” is a hybrid's on the slab, corrected to the named method on a cluster that is cut from it, and so isn't independent of that hybrid's."], "members": [{"member": "HF", "note": "Only a part of the step has a saddle. In its adsorbed state a proton is shared or has passed to a base."}, {"member": "H₂O", "note": "In its adsorbed complex a proton is shared or has passed to a base. It includes the relay's own desorption. In r²SCAN+rVV10 its surface after the step lies 0.16 eV above the lowest product found, so a better way to the gas may need up to that much less.", "r²SCAN+rVV10": 1.08, "CCSD(T) on a cluster": 1.03, "HSE06-D3(BJ)": 1.05, "rev-vdW-DF2": 1.06, "RPBE": 0.95, "ωB97M-V on a cluster": 1.04}, {"member": "NH₃", "note": "In its adsorbed state a proton is shared or has passed to a base.", "r²SCAN+rVV10": 0.8, "CCSD(T) on a cluster": 0.77, "HSE06-D3(BJ)": 0.9, "rev-vdW-DF2": 0.81, "RPBE": 0.78, "ωB97M-V on a cluster": 0.77}, {"member": "a group of the surface", "note": "Only a part of the step has a saddle."}, {"member": "none", "note": "Only a later part of the step has a saddle."}], "agreement": {"margin": 0.03, "all methods but CCSD(T) on a cluster and RPBE and ωB97M-V on a cluster": {"on_each_member's_sign": {"agree": 2, "disagree": 0}, "on_each_pair's_order": {"agree": 1, "disagree": 0}}, "all methods": {"on_each_member's_sign": {"agree": 2, "disagree": 0}, "on_each_pair's_order": {"agree": 1, "disagree": 0}}, "HSE06-D3(BJ) against r²SCAN+rVV10": {"on_each_member's_sign": {"agree": 2, "disagree": 0}, "on_each_pair's_order": {"agree": 1, "disagree": 0}, "mean_difference": 0.035, "mean_absolute_difference_as_percent_of_the_mean_size": 6.9, "mean_absolute_difference_in_changes_between_members_as_percent_of_their_mean_size": 46.4}, "rev-vdW-DF2 against r²SCAN+rVV10": {"on_each_member's_sign": {"agree": 2, "disagree": 0}, "on_each_pair's_order": {"agree": 1, "disagree": 0}, "mean_difference": -0.005, "mean_absolute_difference_as_percent_of_the_mean_size": 1.6, "mean_absolute_difference_in_changes_between_members_as_percent_of_their_mean_size": 10.7}, "CCSD(T) on a cluster against r²SCAN+rVV10": {"on_each_member's_sign": {"agree": 2, "disagree": 0}, "on_each_pair's_order": {"agree": 1, "disagree": 0}, "mean_difference": -0.04, "mean_absolute_difference_as_percent_of_the_mean_size": 4.3, "mean_absolute_difference_in_changes_between_members_as_percent_of_their_mean_size": 7.1}, "RPBE against r²SCAN+rVV10": {"on_each_member's_sign": {"agree": 2, "disagree": 0}, "on_each_pair's_order": {"agree": 1, "disagree": 0}, "mean_difference": -0.075, "mean_absolute_difference_as_percent_of_the_mean_size": 8.0, "mean_absolute_difference_in_changes_between_members_as_percent_of_their_mean_size": 39.3}, "ωB97M-V on a cluster against r²SCAN+rVV10": {"on_each_member's_sign": {"agree": 2, "disagree": 0}, "on_each_pair's_order": {"agree": 1, "disagree": 0}, "mean_difference": -0.035, "mean_absolute_difference_as_percent_of_the_mean_size": 3.7, "mean_absolute_difference_in_changes_between_members_as_percent_of_their_mean_size": 3.6}}}, {"quantity": "the saddle's energy from the gas, in eV", "methods_and_checks": ["Plane-wave PAW DFT on slabs in VASP 6.6.1, with no zero-point terms. A learned potential proposed the structures, r²SCAN+rVV10 converged them, and any other method is a single point on those. Where 17 saddles from the same search were set against experiments, mostly for small molecules on silicon and metals, r²SCAN+rVV10's energy from the gas was off by 0.38 eV on average (70% of their mean size), and too low in 16. Against seven measured activation energies of eliminations from silanes, halodisilanes and germanes in the gas, r²SCAN+rVV10 with zero-point terms was off by 0.18 eV on average (8%), and missed our mark on the changes between like reactions (0.28 eV off, or about 100% of their mean size). On those molecules ωB97M-V (7%) and CCSD(T) (5%) met our marks. The highest step of one atom's removal didn't predict the measured activation energies of eight whole etches of Si and SiO₂, and missed our mark. Three of those, all by halogens or their atoms, had a stage for which no path to a stable product was found, and the other five were off by 0.8 eV on average (about 80%). These checks, and any counts of repeated searches, are from calculations in our DFT code, another code. The quickest 26 of 28 steps that were searched afresh in both codes had the same sort of outcome, though in one a search found only a part of the path. Their r²SCAN+rVV10 barriers and other energies differed by a mean 0.018 eV (under 2%), and by at most 0.05 eV but for two reaction energies (0.13 and 0.28 eV), whose searches probably found different products. The other 2 weren't compared. RPBE has no dispersion term, so can put a state that dispersion binds, as it does a large adsorbed molecule, far too high. The methods' agreement is therefore also counted without it. A value “on a cluster” is a hybrid's on the slab, corrected to the named method on a cluster that is cut from it, and so isn't independent of that hybrid's."], "members": [{"member": "HF", "note": "Only a part of the step has a saddle. In its adsorbed state a proton is shared or has passed to a base."}, {"member": "H₂O", "note": "In its adsorbed complex a proton is shared or has passed to a base.", "r²SCAN+rVV10": -0.95, "CCSD(T) on a cluster": -0.66, "HSE06-D3(BJ)": -0.75, "rev-vdW-DF2": -0.89, "RPBE": -0.07, "ωB97M-V on a cluster": -0.82}, {"member": "NH₃", "note": "In its adsorbed state a proton is shared or has passed to a base.", "r²SCAN+rVV10": -0.66, "CCSD(T) on a cluster": -0.45, "HSE06-D3(BJ)": -0.51, "rev-vdW-DF2": -0.61, "RPBE": 0.09, "ωB97M-V on a cluster": -0.57}, {"member": "a group of the surface", "note": "Only a part of the step has a saddle."}, {"member": "none", "note": "Only a later part of the step has a saddle."}], "agreement": {"margin": 0.03, "all methods but CCSD(T) on a cluster and RPBE and ωB97M-V on a cluster": {"on_each_member's_sign": {"agree": 2, "disagree": 0}, "on_each_pair's_order": {"agree": 1, "disagree": 0}}, "all methods": {"on_each_member's_sign": {"agree": 1, "disagree": 1}, "on_each_pair's_order": {"agree": 1, "disagree": 0}}, "HSE06-D3(BJ) against r²SCAN+rVV10": {"on_each_member's_sign": {"agree": 2, "disagree": 0}, "on_each_pair's_order": {"agree": 1, "disagree": 0}, "mean_difference": 0.175, "mean_absolute_difference_as_percent_of_the_mean_size": 21.7, "mean_absolute_difference_in_changes_between_members_as_percent_of_their_mean_size": 17.2}, "rev-vdW-DF2 against r²SCAN+rVV10": {"on_each_member's_sign": {"agree": 2, "disagree": 0}, "on_each_pair's_order": {"agree": 1, "disagree": 0}, "mean_difference": 0.055, "mean_absolute_difference_as_percent_of_the_mean_size": 6.8, "mean_absolute_difference_in_changes_between_members_as_percent_of_their_mean_size": 3.4}, "CCSD(T) on a cluster against r²SCAN+rVV10": {"on_each_member's_sign": {"agree": 2, "disagree": 0}, "on_each_pair's_order": {"agree": 1, "disagree": 0}, "mean_difference": 0.25, "mean_absolute_difference_as_percent_of_the_mean_size": 31.1, "mean_absolute_difference_in_changes_between_members_as_percent_of_their_mean_size": 27.6}, "RPBE against r²SCAN+rVV10": {"on_each_member's_sign": {"agree": 1, "disagree": 1}, "on_each_pair's_order": {"agree": 1, "disagree": 0}, "mean_difference": 0.815, "mean_absolute_difference_as_percent_of_the_mean_size": 101.2, "mean_absolute_difference_in_changes_between_members_as_percent_of_their_mean_size": 44.8}, "ωB97M-V on a cluster against r²SCAN+rVV10": {"on_each_member's_sign": {"agree": 2, "disagree": 0}, "on_each_pair's_order": {"agree": 1, "disagree": 0}, "mean_difference": 0.11, "mean_absolute_difference_as_percent_of_the_mean_size": 13.7, "mean_absolute_difference_in_changes_between_members_as_percent_of_their_mean_size": 13.8}}}, {"quantity": "the adsorption energy, in eV", "methods_and_checks": ["Plane-wave PAW DFT on slabs in VASP 6.6.1, with no zero-point terms. A learned potential proposed the structures, r²SCAN+rVV10 converged them, and any other method is a single point on those. Where 17 saddles from the same search were set against experiments, mostly for small molecules on silicon and metals, r²SCAN+rVV10's energy from the gas was off by 0.38 eV on average (70% of their mean size), and too low in 16. Against seven measured activation energies of eliminations from silanes, halodisilanes and germanes in the gas, r²SCAN+rVV10 with zero-point terms was off by 0.18 eV on average (8%), and missed our mark on the changes between like reactions (0.28 eV off, or about 100% of their mean size). On those molecules ωB97M-V (7%) and CCSD(T) (5%) met our marks. The highest step of one atom's removal didn't predict the measured activation energies of eight whole etches of Si and SiO₂, and missed our mark. Three of those, all by halogens or their atoms, had a stage for which no path to a stable product was found, and the other five were off by 0.8 eV on average (about 80%). These checks, and any counts of repeated searches, are from calculations in our DFT code, another code. The quickest 26 of 28 steps that were searched afresh in both codes had the same sort of outcome, though in one a search found only a part of the path. Their r²SCAN+rVV10 barriers and other energies differed by a mean 0.018 eV (under 2%), and by at most 0.05 eV but for two reaction energies (0.13 and 0.28 eV), whose searches probably found different products. The other 2 weren't compared. RPBE has no dispersion term, so can put a state that dispersion binds, as it does a large adsorbed molecule, far too high. The methods' agreement is therefore also counted without it. A value “on a cluster” is a hybrid's on the slab, corrected to the named method on a cluster that is cut from it, and so isn't independent of that hybrid's."], "members": [{"member": "HF", "note": "Its own record lists a doubt. Its path starts with one bond already parted, for which no saddle was located. In its adsorbed state a proton is shared or has passed to a base.", "r²SCAN+rVV10": -1.98, "CCSD(T) on a cluster": -1.61, "HSE06-D3(BJ)": -1.85, "rev-vdW-DF2": -1.92, "RPBE": -1.27, "ωB97M-V on a cluster": -1.74}, {"member": "H₂O", "note": "In its adsorbed complex a proton is shared or has passed to a base.", "r²SCAN+rVV10": -1.79, "CCSD(T) on a cluster": -1.52, "HSE06-D3(BJ)": -1.7, "rev-vdW-DF2": -1.74, "RPBE": -1.02, "ωB97M-V on a cluster": -1.63}, {"member": "NH₃", "note": "In its adsorbed state a proton is shared or has passed to a base.", "r²SCAN+rVV10": -1.46, "CCSD(T) on a cluster": -1.22, "HSE06-D3(BJ)": -1.41, "rev-vdW-DF2": -1.42, "RPBE": -0.66, "ωB97M-V on a cluster": -1.34}, {"member": "a group of the surface", "note": "Its own record lists a doubt.", "r²SCAN+rVV10": -0.9, "CCSD(T) on a cluster": -0.7, "HSE06-D3(BJ)": -0.85, "rev-vdW-DF2": -0.86, "RPBE": -0.51, "ωB97M-V on a cluster": -0.76}, {"member": "none", "note": "Its own record lists a doubt. Its path starts with one bond already parted, for which no saddle was located.", "r²SCAN+rVV10": -0.88, "CCSD(T) on a cluster": -0.69, "HSE06-D3(BJ)": -0.81, "rev-vdW-DF2": -0.85, "RPBE": -0.53, "ωB97M-V on a cluster": -0.76}], "agreement": {"margin": 0.03, "all methods but CCSD(T) on a cluster and RPBE and ωB97M-V on a cluster": {"on_each_member's_sign": {"agree": 5, "disagree": 0}, "on_each_pair's_order": {"agree": 9, "disagree": 0, "too_close_to_tell": 1}}, "all methods": {"on_each_member's_sign": {"agree": 5, "disagree": 0}, "on_each_pair's_order": {"agree": 9, "disagree": 0, "too_close_to_tell": 1}}, "HSE06-D3(BJ) against r²SCAN+rVV10": {"on_each_member's_sign": {"agree": 5, "disagree": 0}, "on_each_pair's_order": {"agree": 9, "disagree": 0, "too_close_to_tell": 1}, "mean_difference": 0.078, "mean_absolute_difference_as_percent_of_the_mean_size": 5.6, "mean_absolute_difference_in_changes_between_members_as_percent_of_their_mean_size": 6.5}, "rev-vdW-DF2 against r²SCAN+rVV10": {"on_each_member's_sign": {"agree": 5, "disagree": 0}, "on_each_pair's_order": {"agree": 9, "disagree": 0, "too_close_to_tell": 1}, "mean_difference": 0.044, "mean_absolute_difference_as_percent_of_the_mean_size": 3.1, "mean_absolute_difference_in_changes_between_members_as_percent_of_their_mean_size": 2.3}, "CCSD(T) on a cluster against r²SCAN+rVV10": {"on_each_member's_sign": {"agree": 5, "disagree": 0}, "on_each_pair's_order": {"agree": 9, "disagree": 0, "too_close_to_tell": 1}, "mean_difference": 0.254, "mean_absolute_difference_as_percent_of_the_mean_size": 18.1, "mean_absolute_difference_in_changes_between_members_as_percent_of_their_mean_size": 13.9}, "RPBE against r²SCAN+rVV10": {"on_each_member's_sign": {"agree": 5, "disagree": 0}, "on_each_pair's_order": {"agree": 9, "disagree": 0, "too_close_to_tell": 1}, "mean_difference": 0.604, "mean_absolute_difference_as_percent_of_the_mean_size": 43.1, "mean_absolute_difference_in_changes_between_members_as_percent_of_their_mean_size": 41.4}, "ωB97M-V on a cluster against r²SCAN+rVV10": {"on_each_member's_sign": {"agree": 5, "disagree": 0}, "on_each_pair's_order": {"agree": 9, "disagree": 0, "too_close_to_tell": 1}, "mean_difference": 0.156, "mean_absolute_difference_as_percent_of_the_mean_size": 11.1, "mean_absolute_difference_in_changes_between_members_as_percent_of_their_mean_size": 9.1}}}, {"quantity": "the reaction energy, in eV", "methods_and_checks": ["Plane-wave PAW DFT on slabs in VASP 6.6.1, with no zero-point terms. A learned potential proposed the structures, r²SCAN+rVV10 converged them, and any other method is a single point on those. Where 17 saddles from the same search were set against experiments, mostly for small molecules on silicon and metals, r²SCAN+rVV10's energy from the gas was off by 0.38 eV on average (70% of their mean size), and too low in 16. Against seven measured activation energies of eliminations from silanes, halodisilanes and germanes in the gas, r²SCAN+rVV10 with zero-point terms was off by 0.18 eV on average (8%), and missed our mark on the changes between like reactions (0.28 eV off, or about 100% of their mean size). On those molecules ωB97M-V (7%) and CCSD(T) (5%) met our marks. The highest step of one atom's removal didn't predict the measured activation energies of eight whole etches of Si and SiO₂, and missed our mark. Three of those, all by halogens or their atoms, had a stage for which no path to a stable product was found, and the other five were off by 0.8 eV on average (about 80%). These checks, and any counts of repeated searches, are from calculations in our DFT code, another code. The quickest 26 of 28 steps that were searched afresh in both codes had the same sort of outcome, though in one a search found only a part of the path. Their r²SCAN+rVV10 barriers and other energies differed by a mean 0.018 eV (under 2%), and by at most 0.05 eV but for two reaction energies (0.13 and 0.28 eV), whose searches probably found different products. The other 2 weren't compared. RPBE has no dispersion term, so can put a state that dispersion binds, as it does a large adsorbed molecule, far too high. The methods' agreement is therefore also counted without it. A value “on a cluster” is a hybrid's on the slab, corrected to the named method on a cluster that is cut from it, and so isn't independent of that hybrid's. A relay comes back unchanged, so it can't change this energy. Any differences here only show which forms of the surface and the product each case's search found."], "members": [{"member": "HF", "note": "Its own record lists a doubt. In its adsorbed state a proton is shared or has passed to a base.", "r²SCAN+rVV10": -1.13, "CCSD(T) on a cluster": -1.05, "HSE06-D3(BJ)": -1.01, "rev-vdW-DF2": -1.04, "RPBE": -1.2, "ωB97M-V on a cluster": -1.06}, {"member": "H₂O", "note": "In its adsorbed complex a proton is shared or has passed to a base. It's to the lowest product found. The path's own is -0.97 eV in r²SCAN+rVV10.", "r²SCAN+rVV10": -1.13, "HSE06-D3(BJ)": -1.01, "rev-vdW-DF2": -1.03, "RPBE": -1.19}, {"member": "NH₃", "note": "In its adsorbed state a proton is shared or has passed to a base. It's to the lowest product found. The path's own is -1.00 eV in r²SCAN+rVV10.", "r²SCAN+rVV10": -1.14, "HSE06-D3(BJ)": -1.01, "rev-vdW-DF2": -1.04, "RPBE": -1.19}, {"member": "a group of the surface", "note": "Its own record lists a doubt.", "r²SCAN+rVV10": -1.13, "CCSD(T) on a cluster": -1.05, "HSE06-D3(BJ)": -1.01, "rev-vdW-DF2": -1.03, "RPBE": -1.19, "ωB97M-V on a cluster": -1.07}, {"member": "none", "note": "Its own record lists a doubt. It's to the lowest product found. The path's own is -1.03 eV in r²SCAN+rVV10.", "r²SCAN+rVV10": -1.14, "HSE06-D3(BJ)": -1.01, "rev-vdW-DF2": -1.03, "RPBE": -1.19}], "agreement": {"margin": 0.03, "all methods but CCSD(T) on a cluster and RPBE and ωB97M-V on a cluster": {"on_each_member's_sign": {"agree": 5, "disagree": 0}, "on_each_pair's_order": {"agree": 0, "disagree": 0, "too_close_to_tell": 10}}, "all methods": {"on_each_member's_sign": {"agree": 5, "disagree": 0}, "on_each_pair's_order": {"agree": 0, "disagree": 0, "too_close_to_tell": 10}}, "HSE06-D3(BJ) against r²SCAN+rVV10": {"on_each_member's_sign": {"agree": 5, "disagree": 0}, "on_each_pair's_order": {"agree": 0, "disagree": 0, "too_close_to_tell": 10}, "mean_difference": 0.124, "mean_absolute_difference_as_percent_of_the_mean_size": 10.9, "mean_absolute_difference_in_changes_between_members_as_percent_of_their_mean_size": null}, "rev-vdW-DF2 against r²SCAN+rVV10": {"on_each_member's_sign": {"agree": 5, "disagree": 0}, "on_each_pair's_order": {"agree": 0, "disagree": 0, "too_close_to_tell": 10}, "mean_difference": 0.1, "mean_absolute_difference_as_percent_of_the_mean_size": 8.8, "mean_absolute_difference_in_changes_between_members_as_percent_of_their_mean_size": null}, "RPBE against r²SCAN+rVV10": {"on_each_member's_sign": {"agree": 5, "disagree": 0}, "on_each_pair's_order": {"agree": 0, "disagree": 0, "too_close_to_tell": 10}, "mean_difference": -0.058, "mean_absolute_difference_as_percent_of_the_mean_size": 5.1, "mean_absolute_difference_in_changes_between_members_as_percent_of_their_mean_size": null}, "CCSD(T) on a cluster against r²SCAN+rVV10": {"on_each_member's_sign": {"agree": 2, "disagree": 0}, "on_each_pair's_order": {"agree": 0, "disagree": 0, "too_close_to_tell": 1}, "mean_difference": 0.08, "mean_absolute_difference_as_percent_of_the_mean_size": 7.1, "mean_absolute_difference_in_changes_between_members_as_percent_of_their_mean_size": null}, "ωB97M-V on a cluster against r²SCAN+rVV10": {"on_each_member's_sign": {"agree": 2, "disagree": 0}, "on_each_pair's_order": {"agree": 0, "disagree": 0, "too_close_to_tell": 1}, "mean_difference": 0.065, "mean_absolute_difference_as_percent_of_the_mean_size": 5.8, "mean_absolute_difference_in_changes_between_members_as_percent_of_their_mean_size": null}}}]}